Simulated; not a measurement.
{"formula": "Cd4Te3S", "space_group": "Pmn2_1", "property": "self-trapping of a carrier as a small polaron", "of": {"carrier": "hole"}, "method": {"name": "r²SCAN+rVV10 supercell at one k-point, searched from several distortions in PBEsol, with the carrier's self-interaction avoided by taking its energy from an orbital of the distorted, neutral cell and its forces from a run with a twentieth of it, and corrected for the cell's size", "program": "VASP 6.6.1, with our DFT code for the permittivities, and pydefect 0.10.1 for the correction", "known_error": "In 34 cases in oxides and halides, of which only three were free holes, it agreed with measurement on whether a carrier traps itself."}, "notes": ["Only a few of the crystal's bonds and sites were distorted, so a trap elsewhere isn't ruled out.", "The values leave out spin–orbit coupling.", "The remaining notes are on the crystal's structure and ground state.", "The gap in r²SCAN+rVV10 is typically 20 to 30% too narrow, by our tests.", "With spin–orbit coupling a gap in r²SCAN+rVV10 is usually too narrow, so it needn't be nearer the real one than the gap without."], "caution": "Some of these results are doubtful; see the notes after them.", "structure": {"cell": {"a": 8.967, "b": 7.758, "c": 7.35}, "sites": [["Cd", "2a", 0, 0.1373, 0], ["Cd", "2a", 0, 0.8262, 0.4629], ["Cd", "4b", 0.2339, 0.6756, 0.0019], ["Te", "2a", 0, 0.1593, 0.6167], ["Te", "4b", 0.248, 0.3298, 0.1184], ["S", "2a", 0, 0.8284, 0.1166]], "relaxed_in": "r²SCAN+rVV10", "starting_structure": "a calculated one from the Alexandria database"}, "values": {"trapping_energy_eV": 0.0}, "ground_state": {"method": "r²SCAN+rVV10", "program": "our DFT code", "energy_above_hull_meV_per_atom": 14, "magnetic_order": "none"}, "notes_on_the_results": {"notes": ["The supercell has 48 atoms, and its images lie 10.7 Å apart. In that cell, at one mean-value k-point, away from Γ, VASP relaxed five starting distortions with PBEsol, and then with r²SCAN+rVV10 the lowest that stayed localised and the likeliest that didn't. In r²SCAN+rVV10, at that k-point, the undistorted cell's highest filled orbital is 69% on Te, 19% on Cd and 12% on S, counting only what lies within spheres about the atoms.", "No self-trapped hole was found. Held on a pair of Te that were 4.42 Å apart, it costs 0.36 eV more than a free hole at the valence-band top, and is on the verge of spreading out. So the trapping energy is given as 0. A large polaron, wider than the cell, isn't ruled out.", "A starting distortion around a single atom was calculated for Te and S, and for no other element. The valence-band top is mixed with Cd's 4d levels, which r²SCAN+rVV10 puts too high. That favours a free hole, so a hole that would trap itself may have been missed.", "The remaining notes are on the crystal's structure and ground state.", "The ground state's band edges weren't searched for again with spin–orbit coupling, so its gap with that may be too wide."]}, "run_times": {"this_property": ["Our DFT code, r²SCAN single point, 2 runs (16 atoms): 22 s (3×3×3 k-mesh) and 55 s (96 k-points) on 4 vCPUs (AMD EPYC).", "Our DFT code, r²SCAN single point with band energies (16 atoms, 3×3×3 k-mesh, bands at 57 k-points): 32 s on 16 vCPUs (AMD EPYC).", "Our DFT code, r²SCAN single point with band energies (16 atoms, 3×3×3 k-mesh, bands at 4 k-points): 27 s on 4 vCPUs (AMD EPYC).", "Our DFT code, r²SCAN DFPT Γ-point phonons, permittivity and Born charges with their ground state (16 atoms, 54 k-points, 250-point k-mesh for the density and further k-points of its own for the field's response): 7.2 min on 16 vCPUs (AMD EPYC).", "pydefect, finite-size charge corrections, 2 runs: 2 to 4 s each on 4 vCPUs."]}}